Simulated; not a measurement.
{"formula": "NiRh2F12", "space_group": "P-1", "property": "electric field gradients and quadrupole couplings", "method": {"name": "r²SCAN+U+rVV10 (U = 2.4 eV on Ni)", "program": "our DFT code", "known_error": "In our tests on 74 crystals, none a known magnet or with a U, 83 quadrupole couplings lay typically 10% from the measured ones, but small ones can be far off, and in four salts with nearly degenerate d orbitals Fe's Mössbauer splittings were mostly 1.6 to 3 times too large."}, "notes": ["The gradients are for atoms at rest. Vzz is the tensor's principal value of largest size. A coupling is the size of eQVzz/h, for the isotope's tabulated quadrupole moment Q (Stone, IAEA, INDC(NDS)-0833, 2021). A site's number counts its element's sites in the structure's order.", "The gradient at Ni is less sure than the known error says. In our repeats of gradients over 0.3 × 10²¹ V/m² that passed our other checks, our DFT code's and VASP's sizes differed by over a quarter at 17 of 48 sites of Ni and 12 of 44 of Ir, against 4% of all others.", "The gradients are those of the magnetic state, whose order, uneven filling of the orbitals or slight distortion can give a site a gradient or an asymmetry that the structure's symmetry forbids. Where it makes a site's atoms differ, the largest is given. An NQR line leaves out the hyperfine field of that order, which would split it.", "The remaining notes are on the crystal's structure and ground state.", "r²SCAN+U+rVV10 can choose the wrong magnetic order, or give one to a crystal that really has none."], "caution": "The crystal's structure or ground state is in some doubt; see the notes after the results.", "structure": {"cell": {"a": 4.853, "b": 5.304, "c": 8.313, "alpha": 74.29, "beta": 89.48, "gamma": 62.58}, "sites": [["Ni", "1a", 0, 0, 0], ["Rh", "2i", 0.2548, 0.5031, 0.7428], ["F", "2i", 0.0198, 0.2596, 0.1259], ["F", "2i", 0.0341, 0.2587, 0.4409], ["F", "2i", 0.0637, 0.2455, 0.7931], ["F", "2i", 0.4518, 0.7343, 0.7026], ["F", "2i", 0.4648, 0.7445, 0.0526], ["F", "2i", 0.4678, 0.7435, 0.3664]], "relaxed_in": "r²SCAN+U+rVV10 (U = 2.4 eV on Ni)", "starting_structure": "a guess, made by putting other elements into another crystal's structure, and relaxing or resizing it with learned potentials"}, "values": {"sites": {"Ni": {"Vzz_1e21_V_per_m2": 2.13, "asymmetry": 0.15, "Vzz_axis": "towards a neighbouring F", "isotope": "61Ni", "quadrupole_coupling_size_MHz": 8.34, "highest_NQR_line_MHz": 4.19}, "Rh": {"Vzz_1e21_V_per_m2": 22.7, "asymmetry": 0.07}, "F1": {"Vzz_1e21_V_per_m2": 16.7, "asymmetry": 0.18}, "F2": {"Vzz_1e21_V_per_m2": 17.1, "asymmetry": 0.14}, "F3": {"Vzz_1e21_V_per_m2": 16.8, "asymmetry": 0.29}, "F4": {"Vzz_1e21_V_per_m2": 20.5, "asymmetry": 0.67}, "F5": {"Vzz_1e21_V_per_m2": 16.0, "asymmetry": 0.35}, "F6": {"Vzz_1e21_V_per_m2": 19.6, "asymmetry": 0.59}}}, "ground_state": {"method": "r²SCAN+U+rVV10", "program": "our DFT code", "energy_above_hull_meV_per_atom": 0, "magnetic_order": "antiferromagnetic"}, "notes_on_the_results": {"notes": ["By Löwdin's projections, Ni's d orbitals hold 8.14 electrons, and dxy + dx²−y² − (dxz + dyz)/2 − dz² is +0.02, with z along the axis of Vzz. These counts move charge from anions to cations, so they compare only between sites with like neighbours, and to about 0.03 electron. A positive imbalance makes Vzz more positive, but uneven p orbitals, which aren't counted, often outweigh it.", "The remaining notes are on the crystal's structure and ground state.", "The electrons with a U may settle in several states, and this is the lowest that a search found in this cell.", "The crystal has moments on Rh, which has no U, and in our tests on such compounds the gap in r²SCAN+U+rVV10 was typically a third of HSE06's.", "The ground state leaves out spin–orbit coupling, which is strong on Rh, and can change or remove the moments, and with them the order and any gap."]}, "run_times": {"this_property": ["Our DFT code, r²SCAN+U+rVV10 single point with electric field gradients (30 atoms, 128 k-points, spin-polarised): 95 s on 16 vCPUs (AMD EPYC).", "Our DFT code, r²SCAN+U+rVV10 single point (30 atoms, 128 k-points, spin-polarised): 2.1 min on 16 vCPUs (AMD EPYC).", "Together these used 59 vCPU-minutes."]}}